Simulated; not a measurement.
{"formula": "BaRh2SnSb", "space_group": "P4/nmm", "property": "Mössbauer parameters", "of": {"nucleus": "121Sb"}, "method": {"name": "r²SCAN", "program": "dft", "known_error": "In our tests its isomer shifts missed 16 measured ones by 0.5 mm/s on average, and its quadrupole couplings missed 83 measured ones of various elements, three of them Sb's, by 10% in the median."}, "notes": ["The parameters are for atoms at rest. Velocities are for the γ ray of 37.13 keV. The coupling is eQVzz, for the ground level's tabulated quadrupole moment Q of −543 mb (Stone, IAEA, INDC(NDS)-0833, 2021).", "The hyperfine field rests on the calculated magnetic order, leaves out its orbital and dipolar parts, and isn't given as a value. At Sb in Pd₂MnSb it was 15% too large (Phys. Rev. C 13, OSTI 7362589).", "The isomer shift is against InSb, from the density at the nucleus by a straight line that is fitted to the measured shifts of 16 sites. In our tests that line put InSb itself at +0.47 mm/s, and not at zero. How well it ranks similar crystals hasn't been tested.", "Spin–orbit coupling is left out, which can move the gradients at and beside Sn and Sb. In our tests it moved some heavy elements' by next to nothing, and Bi's in Bi₂Se₃ by over half.", "The gradients are those of the magnetic state, whose order, uneven filling of the orbitals or slight distortion can give a site a gradient or an asymmetry that the structure's symmetry forbids.", "The remaining notes are on the crystal's structure and ground state.", "The magnetic orders were compared without spin–orbit coupling, which is strong on Rh, and can change which is lowest."], "caution": "The crystal's structure or ground state is in some doubt; see the notes after the results.", "structure": {"origin_choice": 2, "cell": {"a": 4.607, "c": 10.933}, "sites": [["Ba", "2c", 0.25, 0.25, 0.2474], ["Rh", "2a", 0.75, 0.25, 0], ["Rh", "2c", 0.25, 0.25, 0.6295], ["Sn", "2b", 0.75, 0.25, 0.5], ["Sb", "2c", 0.25, 0.25, 0.8771]], "relaxed_in": "r²SCAN", "starting_structure": "a calculated one from the Open Quantum Materials Database"}, "values": {"sites": {"Sb": {"isomer_shift_mm_per_s": 1.42, "quadrupole_coupling_mm_per_s": 1.1, "Vzz_1e21_V_per_m2": -2.52, "asymmetry": 0, "Vzz_axis": "along c (towards a neighbouring Rh)", "contact_hyperfine_field_T": null}}}, "ground_state": {"method": "r²SCAN", "program": "dft", "energy_above_hull_meV_per_atom": 29, "magnetic_order": "antiferromagnetic", "kind_of_order_is_decided_in_this_method": false}, "notes_on_the_results": {"notes": ["At Sb the calculation gives a contact hyperfine field of size 6.0 T.", "By Löwdin's projections, Sb's valence shell holds 1.50 s and 3.36 p electrons, of which the p orbital along the axis of Vzz holds 1.13 electrons, and the two across it 1.11 each on average. These counts move charge from anions to cations, so they compare only between sites with like neighbours, and to about 0.03 electron. In our tests an imbalance of under 0.2 electron followed the gradient poorly. In a few test crystals an s electron was worth about −19 mm/s of shift, and a p electron +1.", "The remaining notes are on the crystal's structure and ground state.", "The magnetic order is undecided, since the lowest states are too close to rank with confidence. DFT often gives a metal weak moments that the real one lacks, so this one's may not be real."]}, "run_times": {"this_property": ["r²SCAN single point with electric field gradients, 2 runs (20 atoms, spin-polarised): 44 s (256 k-points) and 85 s (392 k-points) on 16 vCPUs (AMD EPYC).", "r²SCAN single point (20 atoms, 256 k-points, spin-polarised): 49 s on 16 vCPUs (AMD EPYC).", "Together these used 47 vCPU-minutes."]}}